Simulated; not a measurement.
{"series": "Core levels of the products of the adsorption of Sn(NMe2)4 on the bare (100) faces of group IV", "what_changes": "the crystal", "about": "These values are gathered from the members' own records, and the series may have further members that aren't given here. A pair of members is compared in the methods that have both. The methods disagree on it if two put it in opposite orders, each by more than any stated margin, and it's otherwise too close to tell if one is within that margin. Signs are counted likewise. A percentage is null where the mean size is within the margin. Agreement between methods doesn't show that they're right.", "quantities": [{"quantity": "Sn 3d5/2 binding energy from the clean face's vacuum level, in eV", "methods_and_checks": ["Plane-wave PAW DFT in VASP 6.6.1, as the difference of total energies with and without a core hole, corrected on a surface for the hole's periodic images. Each functional takes the same structure, which r²SCAN+rVV10 in our DFT code relaxed, mostly from a learned potential's proposal. Each element's binding energies are tied to one measured line, so the functionals' agreement on their size shows little, and it's their changes between members that test them. The runs have a frozen core, and on our test molecules r²SCAN's 2p shifts of Al, Si, P and S were on average 6 to 7% larger than all-electron PySCF's, by up to 0.6 eV, and some metals' were off by as large a share or more. A small shift whose initial- and final-state parts nearly cancel can be off by a larger one. A member with unlike atoms of an element gives the sort that its note names. Unless the quantity names an element, that atom can be of another element from one member to the next, as the one that binds comes first. Outside metals each face has its own zero, its vacuum level, so a change of binding energy between faces includes that of their potentials, and spectra wouldn't show it as it stands. Members can differ in their site and coverage, and their own records have the known errors."], "members": [{"member": "bare Si(100), with buckled dimers (p(2×2))", "note": "3d5/2 of Sn in C6H18N3Sn, bonded to 3 N; its sort is unchecked against measurements", "r²SCAN": 491.46, "HSE06": 491.56, "PBEsol": 491.19}, {"member": "bare Si₀.₅Ge₀.₅(100), with buckled dimers (p(2×2))", "note": "3d5/2 of Sn in C6H18N3Sn, bonded to 3 N, and to Ge of the surface; its sort is unchecked against measurements", "r²SCAN": 491.33, "HSE06": 491.4, "PBEsol": 491.03}, {"member": "bare Ge(100), with buckled dimers (p(2×2))", "note": "3d5/2 of Sn in C6H18N3Sn, bonded to 3 N; its sort is unchecked against measurements", "r²SCAN": 490.92, "HSE06": 490.99, "PBEsol": 490.68}], "agreement": {"margin": 0.1, "all methods": {"on_each_member's_sign": {"agree": 3, "disagree": 0}, "on_each_pair's_order": {"agree": 3, "disagree": 0}}, "HSE06 against r²SCAN": {"on_each_member's_sign": {"agree": 3, "disagree": 0}, "on_each_pair's_order": {"agree": 3, "disagree": 0}, "mean_difference": 0.08, "mean_absolute_difference_as_percent_of_the_mean_size": 0.0, "mean_absolute_difference_in_changes_between_members_as_percent_of_their_mean_size": 5.6}, "PBEsol against r²SCAN": {"on_each_member's_sign": {"agree": 3, "disagree": 0}, "on_each_pair's_order": {"agree": 3, "disagree": 0}, "mean_difference": -0.27, "mean_absolute_difference_as_percent_of_the_mean_size": 0.1, "mean_absolute_difference_in_changes_between_members_as_percent_of_their_mean_size": 11.1}}}, {"quantity": "shift from free Sn(NMe2)4's Sn bonded to 4 N, in eV", "methods_and_checks": ["Plane-wave PAW DFT in VASP 6.6.1, as the difference of total energies with and without a core hole, corrected on a surface for the hole's periodic images. Each functional takes the same structure, which r²SCAN+rVV10 in our DFT code relaxed, mostly from a learned potential's proposal. Each element's binding energies are tied to one measured line, so the functionals' agreement on their size shows little, and it's their changes between members that test them. The runs have a frozen core, and on our test molecules r²SCAN's 2p shifts of Al, Si, P and S were on average 6 to 7% larger than all-electron PySCF's, by up to 0.6 eV, and some metals' were off by as large a share or more. A small shift whose initial- and final-state parts nearly cancel can be off by a larger one. A member with unlike atoms of an element gives the sort that its note names. Unless the quantity names an element, that atom can be of another element from one member to the next, as the one that binds comes first. Outside metals each face has its own zero, its vacuum level, so a change of binding energy between faces includes that of their potentials, and spectra wouldn't show it as it stands. Members can differ in their site and coverage, and their own records have the known errors."], "members": [{"member": "bare Si(100), with buckled dimers (p(2×2))", "note": "3d5/2 of Sn in C6H18N3Sn, bonded to 3 N; counted from free Sn(NMe2)4's Sn bonded to 4 N; its sort is unchecked against measurements", "r²SCAN": -0.02, "HSE06": -0.02, "PBEsol": -0.13}, {"member": "bare Si₀.₅Ge₀.₅(100), with buckled dimers (p(2×2))", "note": "3d5/2 of Sn in C6H18N3Sn, bonded to 3 N, and to Ge of the surface; counted from free Sn(NMe2)4's Sn bonded to 4 N; its sort is unchecked against measurements", "r²SCAN": -0.14, "HSE06": -0.18, "PBEsol": -0.3}, {"member": "bare Ge(100), with buckled dimers (p(2×2))", "note": "3d5/2 of Sn in C6H18N3Sn, bonded to 3 N; counted from free Sn(NMe2)4's Sn bonded to 4 N; its sort is unchecked against measurements", "r²SCAN": -0.56, "HSE06": -0.59, "PBEsol": -0.65}], "agreement": {"margin": 0.1, "all methods": {"on_each_member's_sign": {"agree": 2, "disagree": 0, "too_close_to_tell": 1}, "on_each_pair's_order": {"agree": 3, "disagree": 0}}, "HSE06 against r²SCAN": {"on_each_member's_sign": {"agree": 2, "disagree": 0, "too_close_to_tell": 1}, "on_each_pair's_order": {"agree": 3, "disagree": 0}, "mean_difference": -0.0233, "mean_absolute_difference_as_percent_of_the_mean_size": 9.7, "mean_absolute_difference_in_changes_between_members_as_percent_of_their_mean_size": 7.4}, "PBEsol against r²SCAN": {"on_each_member's_sign": {"agree": 2, "disagree": 0, "too_close_to_tell": 1}, "on_each_pair's_order": {"agree": 3, "disagree": 0}, "mean_difference": -0.12, "mean_absolute_difference_as_percent_of_the_mean_size": 50.0, "mean_absolute_difference_in_changes_between_members_as_percent_of_their_mean_size": 13.0}}}, {"quantity": "N 1s binding energy from the clean face's vacuum level, in eV", "methods_and_checks": ["Plane-wave PAW DFT in VASP 6.6.1, as the difference of total energies with and without a core hole, corrected on a surface for the hole's periodic images. Each functional takes the same structure, which r²SCAN+rVV10 in our DFT code relaxed, mostly from a learned potential's proposal. Each element's binding energies are tied to one measured line, so the functionals' agreement on their size shows little, and it's their changes between members that test them. The runs have a frozen core, and on our test molecules r²SCAN's 2p shifts of Al, Si, P and S were on average 6 to 7% larger than all-electron PySCF's, by up to 0.6 eV, and some metals' were off by as large a share or more. A small shift whose initial- and final-state parts nearly cancel can be off by a larger one. A member with unlike atoms of an element gives the sort that its note names. Unless the quantity names an element, that atom can be of another element from one member to the next, as the one that binds comes first. Outside metals each face has its own zero, its vacuum level, so a change of binding energy between faces includes that of their potentials, and spectra wouldn't show it as it stands. Members can differ in their site and coverage, and their own records have the known errors."], "members": [{"member": "bare Si(100), with buckled dimers (p(2×2))", "note": "1s of N in C6H18N3Sn, bonded to 2 C and Sn, and to Si of the surface; its sort is unchecked against measurements", "r²SCAN": 404.34, "HSE06": 404.35, "PBEsol": 404.37}, {"member": "bare Si₀.₅Ge₀.₅(100), with buckled dimers (p(2×2))", "note": "1s of N in C6H18N3Sn, bonded to 2 C and Sn, and to Si of the surface; its sort is unchecked against measurements", "r²SCAN": 404.28, "HSE06": 404.29, "PBEsol": 404.29}, {"member": "bare Ge(100), with buckled dimers (p(2×2))", "note": "1s of N in C6H18N3Sn, bonded to 2 C and Sn, and to Ge of the surface; its sort is unchecked against measurements", "r²SCAN": 403.61, "HSE06": 403.63, "PBEsol": 403.68}], "agreement": {"margin": 0.1, "all methods": {"on_each_member's_sign": {"agree": 3, "disagree": 0}, "on_each_pair's_order": {"agree": 2, "disagree": 0, "too_close_to_tell": 1}}, "HSE06 against r²SCAN": {"on_each_member's_sign": {"agree": 3, "disagree": 0}, "on_each_pair's_order": {"agree": 2, "disagree": 0, "too_close_to_tell": 1}, "mean_difference": 0.0133, "mean_absolute_difference_as_percent_of_the_mean_size": 0.0, "mean_absolute_difference_in_changes_between_members_as_percent_of_their_mean_size": 1.4}, "PBEsol against r²SCAN": {"on_each_member's_sign": {"agree": 3, "disagree": 0}, "on_each_pair's_order": {"agree": 2, "disagree": 0, "too_close_to_tell": 1}, "mean_difference": 0.0367, "mean_absolute_difference_as_percent_of_the_mean_size": 0.0, "mean_absolute_difference_in_changes_between_members_as_percent_of_their_mean_size": 8.2}}}, {"quantity": "shift from free Sn(NMe2)4's N bonded to 2 C and Sn, in eV", "methods_and_checks": ["Plane-wave PAW DFT in VASP 6.6.1, as the difference of total energies with and without a core hole, corrected on a surface for the hole's periodic images. Each functional takes the same structure, which r²SCAN+rVV10 in our DFT code relaxed, mostly from a learned potential's proposal. Each element's binding energies are tied to one measured line, so the functionals' agreement on their size shows little, and it's their changes between members that test them. The runs have a frozen core, and on our test molecules r²SCAN's 2p shifts of Al, Si, P and S were on average 6 to 7% larger than all-electron PySCF's, by up to 0.6 eV, and some metals' were off by as large a share or more. A small shift whose initial- and final-state parts nearly cancel can be off by a larger one. A member with unlike atoms of an element gives the sort that its note names. Unless the quantity names an element, that atom can be of another element from one member to the next, as the one that binds comes first. Outside metals each face has its own zero, its vacuum level, so a change of binding energy between faces includes that of their potentials, and spectra wouldn't show it as it stands. Members can differ in their site and coverage, and their own records have the known errors."], "members": [{"member": "bare Si(100), with buckled dimers (p(2×2))", "note": "1s of N in C6H18N3Sn, bonded to 2 C and Sn, and to Si of the surface; counted from free Sn(NMe2)4's N bonded to 2 C and Sn; its sort is unchecked against measurements", "r²SCAN": 0.96, "HSE06": 0.91, "PBEsol": 0.83}, {"member": "bare Si₀.₅Ge₀.₅(100), with buckled dimers (p(2×2))", "note": "1s of N in C6H18N3Sn, bonded to 2 C and Sn, and to Si of the surface; counted from free Sn(NMe2)4's N bonded to 2 C and Sn; its sort is unchecked against measurements", "r²SCAN": 0.9, "HSE06": 0.85, "PBEsol": 0.74}, {"member": "bare Ge(100), with buckled dimers (p(2×2))", "note": "1s of N in C6H18N3Sn, bonded to 2 C and Sn, and to Ge of the surface; counted from free Sn(NMe2)4's N bonded to 2 C and Sn; its sort is unchecked against measurements", "r²SCAN": 0.23, "HSE06": 0.19, "PBEsol": 0.14}], "agreement": {"margin": 0.1, "all methods": {"on_each_member's_sign": {"agree": 3, "disagree": 0}, "on_each_pair's_order": {"agree": 2, "disagree": 0, "too_close_to_tell": 1}}, "HSE06 against r²SCAN": {"on_each_member's_sign": {"agree": 3, "disagree": 0}, "on_each_pair's_order": {"agree": 2, "disagree": 0, "too_close_to_tell": 1}, "mean_difference": -0.0467, "mean_absolute_difference_as_percent_of_the_mean_size": 6.7, "mean_absolute_difference_in_changes_between_members_as_percent_of_their_mean_size": 1.4}, "PBEsol against r²SCAN": {"on_each_member's_sign": {"agree": 3, "disagree": 0}, "on_each_pair's_order": {"agree": 2, "disagree": 0, "too_close_to_tell": 1}, "mean_difference": -0.127, "mean_absolute_difference_as_percent_of_the_mean_size": 18.2, "mean_absolute_difference_in_changes_between_members_as_percent_of_their_mean_size": 9.6}}}, {"quantity": "C 1s binding energy from the clean face's vacuum level, in eV", "methods_and_checks": ["Plane-wave PAW DFT in VASP 6.6.1, as the difference of total energies with and without a core hole, corrected on a surface for the hole's periodic images. Each functional takes the same structure, which r²SCAN+rVV10 in our DFT code relaxed, mostly from a learned potential's proposal. Each element's binding energies are tied to one measured line, so the functionals' agreement on their size shows little, and it's their changes between members that test them. The runs have a frozen core, and on our test molecules r²SCAN's 2p shifts of Al, Si, P and S were on average 6 to 7% larger than all-electron PySCF's, by up to 0.6 eV, and some metals' were off by as large a share or more. A small shift whose initial- and final-state parts nearly cancel can be off by a larger one. A member with unlike atoms of an element gives the sort that its note names. Unless the quantity names an element, that atom can be of another element from one member to the next, as the one that binds comes first. Outside metals each face has its own zero, its vacuum level, so a change of binding energy between faces includes that of their potentials, and spectra wouldn't show it as it stands. Members can differ in their site and coverage, and their own records have the known errors."], "members": [{"member": "bare Si(100), with buckled dimers (p(2×2))", "note": "1s of C in C6H18N3Sn, bonded to 3 H and N; its sort is unchecked against measurements", "r²SCAN": 290.84, "HSE06": 290.83, "PBEsol": 290.7}, {"member": "bare Si₀.₅Ge₀.₅(100), with buckled dimers (p(2×2))", "note": "1s of C in C6H18N3Sn, bonded to 3 H and N; its sort is unchecked against measurements", "r²SCAN": 290.46, "HSE06": 290.44, "PBEsol": 290.31}, {"member": "bare Ge(100), with buckled dimers (p(2×2))", "note": "1s of C in C6H18N3Sn, bonded to 3 H and N; its sort is unchecked against measurements", "r²SCAN": 290.41, "HSE06": 290.38, "PBEsol": 290.3}], "agreement": {"margin": 0.1, "all methods": {"on_each_member's_sign": {"agree": 3, "disagree": 0}, "on_each_pair's_order": {"agree": 2, "disagree": 0, "too_close_to_tell": 1}}, "HSE06 against r²SCAN": {"on_each_member's_sign": {"agree": 3, "disagree": 0}, "on_each_pair's_order": {"agree": 2, "disagree": 0, "too_close_to_tell": 1}, "mean_difference": -0.02, "mean_absolute_difference_as_percent_of_the_mean_size": 0.0, "mean_absolute_difference_in_changes_between_members_as_percent_of_their_mean_size": 4.7}, "PBEsol against r²SCAN": {"on_each_member's_sign": {"agree": 3, "disagree": 0}, "on_each_pair's_order": {"agree": 2, "disagree": 0, "too_close_to_tell": 1}, "mean_difference": -0.133, "mean_absolute_difference_as_percent_of_the_mean_size": 0.0, "mean_absolute_difference_in_changes_between_members_as_percent_of_their_mean_size": 9.3}}}, {"quantity": "shift from free Sn(NMe2)4's C bonded to 3 H and N, in eV", "methods_and_checks": ["Plane-wave PAW DFT in VASP 6.6.1, as the difference of total energies with and without a core hole, corrected on a surface for the hole's periodic images. Each functional takes the same structure, which r²SCAN+rVV10 in our DFT code relaxed, mostly from a learned potential's proposal. Each element's binding energies are tied to one measured line, so the functionals' agreement on their size shows little, and it's their changes between members that test them. The runs have a frozen core, and on our test molecules r²SCAN's 2p shifts of Al, Si, P and S were on average 6 to 7% larger than all-electron PySCF's, by up to 0.6 eV, and some metals' were off by as large a share or more. A small shift whose initial- and final-state parts nearly cancel can be off by a larger one. A member with unlike atoms of an element gives the sort that its note names. Unless the quantity names an element, that atom can be of another element from one member to the next, as the one that binds comes first. Outside metals each face has its own zero, its vacuum level, so a change of binding energy between faces includes that of their potentials, and spectra wouldn't show it as it stands. Members can differ in their site and coverage, and their own records have the known errors."], "members": [{"member": "bare Si(100), with buckled dimers (p(2×2))", "note": "1s of C in C6H18N3Sn, bonded to 3 H and N; counted from free Sn(NMe2)4's C bonded to 3 H and N; its sort is unchecked against measurements", "r²SCAN": -0.13, "HSE06": -0.16, "PBEsol": -0.25}, {"member": "bare Si₀.₅Ge₀.₅(100), with buckled dimers (p(2×2))", "note": "1s of C in C6H18N3Sn, bonded to 3 H and N; counted from free Sn(NMe2)4's C bonded to 3 H and N; its sort is unchecked against measurements", "r²SCAN": -0.5, "HSE06": -0.54, "PBEsol": -0.63}, {"member": "bare Ge(100), with buckled dimers (p(2×2))", "note": "1s of C in C6H18N3Sn, bonded to 3 H and N; counted from free Sn(NMe2)4's C bonded to 3 H and N; its sort is unchecked against measurements", "r²SCAN": -0.56, "HSE06": -0.6, "PBEsol": -0.64}], "agreement": {"margin": 0.1, "all methods": {"on_each_member's_sign": {"agree": 3, "disagree": 0}, "on_each_pair's_order": {"agree": 2, "disagree": 0, "too_close_to_tell": 1}}, "HSE06 against r²SCAN": {"on_each_member's_sign": {"agree": 3, "disagree": 0}, "on_each_pair's_order": {"agree": 2, "disagree": 0, "too_close_to_tell": 1}, "mean_difference": -0.0367, "mean_absolute_difference_as_percent_of_the_mean_size": 9.2, "mean_absolute_difference_in_changes_between_members_as_percent_of_their_mean_size": 2.3}, "PBEsol against r²SCAN": {"on_each_member's_sign": {"agree": 3, "disagree": 0}, "on_each_pair's_order": {"agree": 2, "disagree": 0, "too_close_to_tell": 1}, "mean_difference": -0.11, "mean_absolute_difference_as_percent_of_the_mean_size": 27.7, "mean_absolute_difference_in_changes_between_members_as_percent_of_their_mean_size": 11.6}}}, {"quantity": "shift from the substrate's own line, of a surface atom that the species has changed, in eV", "methods_and_checks": ["Plane-wave PAW DFT in VASP 6.6.1, as the difference of total energies with and without a core hole, corrected on a surface for the hole's periodic images. Each functional takes the same structure, which r²SCAN+rVV10 in our DFT code relaxed, mostly from a learned potential's proposal. Each element's binding energies are tied to one measured line, so the functionals' agreement on their size shows little, and it's their changes between members that test them. The runs have a frozen core, and on our test molecules r²SCAN's 2p shifts of Al, Si, P and S were on average 6 to 7% larger than all-electron PySCF's, by up to 0.6 eV, and some metals' were off by as large a share or more. A small shift whose initial- and final-state parts nearly cancel can be off by a larger one. A member with unlike atoms of an element gives the sort that its note names. Unless the quantity names an element, that atom can be of another element from one member to the next, as the one that binds comes first. Outside metals each face has its own zero, its vacuum level, so a change of binding energy between faces includes that of their potentials, and spectra wouldn't show it as it stands. Members can differ in their site and coverage, and their own records have the known errors."], "members": [{"member": "bare Si(100), with buckled dimers (p(2×2))", "note": "2p3/2 of surface Si bonded to 3 Si, and to N of the species; its sort is unchecked against measurements", "r²SCAN": 0.63, "HSE06": 0.65, "PBEsol": 0.56}, {"member": "bare Si₀.₅Ge₀.₅(100), with buckled dimers (p(2×2))", "note": "2p3/2 of surface Si bonded to 3 Ge, and to N of the species; its sort is unchecked against measurements", "r²SCAN": 0.51, "HSE06": 0.52, "PBEsol": 0.44}, {"member": "bare Ge(100), with buckled dimers (p(2×2))", "note": "3d5/2 of surface Ge bonded to 3 Ge, and to N of the species; its sort is unchecked against measurements", "r²SCAN": 0.33, "HSE06": 0.37, "PBEsol": 0.29}], "agreement": {"margin": 0.1, "all methods": {"on_each_member's_sign": {"agree": 3, "disagree": 0}, "on_each_pair's_order": {"agree": 3, "disagree": 0}}, "HSE06 against r²SCAN": {"on_each_member's_sign": {"agree": 3, "disagree": 0}, "on_each_pair's_order": {"agree": 3, "disagree": 0}, "mean_difference": 0.0233, "mean_absolute_difference_as_percent_of_the_mean_size": 4.8, "mean_absolute_difference_in_changes_between_members_as_percent_of_their_mean_size": 10.0}, "PBEsol against r²SCAN": {"on_each_member's_sign": {"agree": 3, "disagree": 0}, "on_each_pair's_order": {"agree": 3, "disagree": 0}, "mean_difference": -0.06, "mean_absolute_difference_as_percent_of_the_mean_size": 12.2, "mean_absolute_difference_in_changes_between_members_as_percent_of_their_mean_size": 10.0}}}]}